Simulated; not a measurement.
{"formula": "BaMgSiS4", "space_group": "P2_1/m", "property": "band gap", "method": {"name": "HSE06, without phonons or spin–orbit coupling, but for the values that name the coupling", "program": "dft", "known_error": "In our tests on 150 semiconductors to which it gave 1 to 4 eV, HSE06 missed the measured gap by 0.3 eV on average, and was up to about 1 eV too narrow in ionic ones."}, "notes": ["HSE06's band edges were sought on its k-mesh, at points where the ground state's bands lie at or near their edges, and where its own levels pointed to a narrower gap. So a place that symmetry doesn't fix is usually taken from those bands, and is only rough.", "Coordinates of k are in the reciprocal axes of the conventional cell."], "structure": {"cell": {"a": 6.072, "b": 6.831, "c": 8.38, "beta": 106.27}, "sites": [["Ba", "2e", 0.2471, 0.25, 0.067], ["Mg", "2e", 0.1663, 0.25, 0.5163], ["Si", "2e", 0.7777, 0.25, 0.684], ["S", "2e", 0.5357, 0.25, 0.4515], ["S", "2e", 0.6594, 0.25, 0.8971], ["S", "4f", 0.0191, 0.0123, 0.7105]], "relaxed_in": "r²SCAN", "starting_structure": "a calculated one from the Alexandria database"}, "values": {"band_gap_eV": 3.53, "gap_type": "indirect", "valence_top_at": "Γ", "conduction_bottom_at": "near k = (0.17, 0, 0.33)", "least_direct_gap_eV": 3.6, "least_direct_gap_at": "near k = (0.17, 0, 0.33)", "band_gap_with_spin_orbit_eV": 3.53}, "ground_state": {"method": "r²SCAN", "program": "dft", "energy_above_hull_meV_per_atom": 78, "band_gap_eV": 2.98, "magnetic_order": "none"}, "notes_on_the_results": {"notes": ["Spin–orbit coupling doesn't change the gap in r²SCAN on this structure, and so is taken not to change HSE06's."]}, "run_times": {"this_property": ["HSE06 single point with band energies (14 atoms, 30 k-points, bands at 7 k-points): 14 s on 16 vCPUs (AMD EPYC).", "r²SCAN+SOC single point with band energies (14 atoms, 30 k-points, with a search for the band edges over many further k-points): 13 s on 16 vCPUs (AMD EPYC).", "Together these used 7.2 vCPU-minutes.", "Of these, the runs added for a study of the band edges with spin–orbit coupling (methods run: r²SCAN+SOC) used 3.5 vCPU-minutes.", "A calculation may also rest on runs that weren't added for it."]}}